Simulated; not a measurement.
{"formula": "CsVSbI6", "space_group": "P312", "property": "relaxed structure and formation energy", "method": {"name": "r²SCAN+U+rVV10 (U = 1 eV on V)", "program": "our DFT code", "known_error": "On oxides and halides with a U in our tests, it missed measured formation enthalpies by 0.03 eV per atom and volumes by 2% on average. Its competing phases and elements may have used any of our builds. Put on one zero, their energies agreed within 0.13 meV per atom in nine of ten, but about one magnetic run in fifty ended in another state."}, "notes": ["A learned potential took the relaxation's first steps, and DFT finished it. No distortion of lower symmetry was looked for, except any that an order of spins or orbitals brings, so the crystal may be unstable against one.", "The values with spin–orbit coupling rest on a further run, with no atom moved and the spins started along c. All the others leave it out. In our tests on six compounds, our DFT code and VASP differed by 0.01 eV per atom on average in the coupling's effect on the formation energy.", "The hull is built from a list of measured and predicted phases of these elements, in the same method. Most of those were relaxed by a learned potential and then loosely by DFT, which in a few left the potential's cell as it was.", "The energies of the metals with a U, and of O₂, F₂ and Cl₂, each have a shift that is fitted to measured formation enthalpies.", "Our list of phases has no other structure of this formula, so none was compared.", "Its gap is called direct or indirect in the zone of the magnetic cell, which is twice as large as the crystal's primitive cell and folds its bands.", "In our tests on five chlorides and bromides, the gap in r²SCAN with a U was up to 1.5 eV too narrow.", "With spin–orbit coupling a gap in r²SCAN+U+rVV10 is usually too narrow, so it needn't be nearer the real one than the gap without.", "r²SCAN+U+rVV10 can choose the wrong magnetic order, or give one to a crystal that really has none."], "caution": "Some of these results are doubtful; see the notes after them.", "values": {"formation_energy_eV_per_atom": -0.777, "energy_above_hull_meV_per_atom": 72, "band_gap_eV": 2.35, "gap_is_direct": false, "least_direct_gap_eV": 2.38, "density_g_per_cm3": 4.2, "volume_Å3_per_atom": 46.93, "magnetic_order": "antiferromagnetic", "kind_of_order_is_decided_in_this_method": false, "net_moment_μB_per_formula_unit": 0.0, "formation_energy_with_spin_orbit_eV_per_atom": -0.761, "band_gap_with_spin_orbit_eV": 2.05, "dimensions_of_bonding": 3, "is_polar": false, "nearest_neighbours_Å": {"V–I": 2.87, "Sb–I": 3.02, "Cs–I": 3.77}, "neighbours": {"Cs": "6 I at 3.77 Å [CsI₆ octahedron, angles 77 to 105°]", "V": "6 I at 2.87 Å [VI₆ octahedron, angles 88 to 95°]", "Sb": "6 I at 3.02 Å [SbI₆ octahedron, angles 82 to 95°]", "I": "1 V at 2.87 Å, 1 Sb at 3.02 Å (V–I–Sb 95°) and 1 Cs at 3.77 Å"}, "lowest_mixture_of_other_formulas": [{"formula": "Cs3Sb2I9", "space_group": "P6_3/mmc", "share_of_atoms": 0.518, "formation_energy_eV_per_atom": -1.036, "structure_is_from": "the Materials Project"}, {"formula": "VI2", "space_group": "P-3m1", "share_of_atoms": 0.333, "formation_energy_eV_per_atom": -0.774, "structure_is_from": "the Materials Project"}, {"formula": "SbI3", "space_group": "R-3", "share_of_atoms": 0.148, "formation_energy_eV_per_atom": -0.367, "structure_is_from": "the Materials Project"}], "energy_above_that_mixture_meV_per_atom": 72}, "structure": {"cell": {"a": 7.522, "c": 8.62}, "sites": [["Cs", "1a", 0, 0, 0], ["V", "1d", "1/3", "2/3", 0.5], ["Sb", "1f", "2/3", "1/3", 0.5], ["I", "6l", 0.0162, 0.369, 0.6962]], "relaxed_in": "r²SCAN+U+rVV10 (U = 1 eV on V)", "before_relaxation": {"source": "a calculated one from the Alexandria database", "space_group": "P312", "cell": {"a": 7.69, "c": 8.693}, "sites": [["Cs", "1a", 0, 0, 0], ["V", "1d", "1/3", "2/3", 0.5], ["Sb", "1f", "2/3", "1/3", 0.5], ["I", "6l", 0.0213, 0.381, 0.6925]]}}, "notes_on_the_results": {"notes": ["Through its 6 I, V shares edges with 3 Sb. Through its 6 I, Sb shares edges with 3 V. That count leaves out Cs.", "The formation energy is relative to bcc Cs, V's fitted energy, rhombohedral Sb and solid I₂.", "The magnetic order is undecided, since the lowest states are too close to rank with confidence. The spins lie 7.5 Å or more apart and hardly couple, so they would be paramagnetic at all but the lowest temperatures.", "The gap depends on the order: in r²SCAN+U+rVV10 and on the same k-points, another state, with a net moment of 3.0 μB per formula unit, has a gap that is 0.14 eV narrower.", "Occupations of the d shells' natural orbitals, out of 1 for each spin, with U = 1 eV on V: V, majority 0.99 × 3, 0.19 × 2 and minority 0.13 × 2, 0.03 × 3.", "Its band edges weren't searched for again with spin–orbit coupling, so its gap with that may be too wide."]}, "run_times": {"relaxation_and_ground_state": ["The learned potential PET-OMat, first guess at the structure, which DFT may not use (9 atoms): 6 s on 4 vCPUs (AMD EPYC).", "Our DFT code, r²SCAN+U+rVV10 single point, 4 runs (spin-polarised): from 26 s (9 atoms, 3×3×3 k-mesh, light settings) to 37 s (9 atoms, 3×3×3 k-mesh) on 4 vCPUs (Intel Xeon), summing to 2.1 min.", "Our DFT code, r²SCAN+U+rVV10 single point, 2 runs (18 atoms, 12 k-points, spin-polarised, light settings): 7 to 16 s each on 16 vCPUs.", "Our DFT code, r²SCAN+U+rVV10 relaxation, 4 runs (spin-polarised): from 18 s (9 atoms, 5×5×5 k-mesh, 2 steps) to 94 s (18 atoms, 96 k-points, 2 steps) on 16 vCPUs, summing to 2.5 min.", "Our DFT code, r²SCAN+U+rVV10 single point (9 atoms, 3×3×3 k-mesh, light settings): 49 s on 4 vCPUs (Intel Xeon).", "Our DFT code, r²SCAN+U+rVV10 single point with band energies, 4 runs (18 atoms, spin-polarised): from 50 s (12 k-points, bands at 14 k-points) to 3.7 min (96 k-points, bands at 40 k-points) on 16 vCPUs (Intel Xeon), summing to 11 min.", "Our DFT code, r²SCAN+U+rVV10+SOC single point with band energies (18 atoms, 12 k-points, bands at 14 k-points): 2.5 min on 16 vCPUs (Intel Xeon).", "Together these used 4.5 vCPU-hours."]}}